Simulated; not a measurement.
{"formula": "AgPbPuO5", "space_group": "C2/c", "property": "electric field gradients and quadrupole couplings", "method": {"name": "r²SCAN+U (U = 1 eV on Pu)", "program": "dft", "known_error": "In our tests on 74 crystals, none a known magnet or with a U, 83 quadrupole couplings lay typically 10% from the measured ones, but small ones can be far off, and in four salts with nearly degenerate d orbitals Fe's Mössbauer splittings were mostly 1.6 to 3 times too large."}, "notes": ["The gradients are for atoms at rest. Vzz is the tensor's principal value of largest size. A coupling is the size of eQVzz/h, for the isotope's tabulated quadrupole moment Q (Stone, IAEA, INDC(NDS)-0833, 2021). A site's number counts its element's sites in the structure's order.", "Spin–orbit coupling is left out, which can move the gradients at and beside Pb and Pu. In our tests it moved some heavy elements' by next to nothing, and Bi's in Bi₂Se₃ by over half.", "We haven't compared a gradient at Pb with measurement, so the known error doesn't cover it.", "The gradients are those of the magnetic state, whose order, uneven filling of the orbitals or slight distortion can give a site a gradient or an asymmetry that the structure's symmetry forbids. Where it makes a site's atoms differ, the largest is given. An NQR line leaves out the hyperfine field of that order, which would split it.", "The remaining notes are on the crystal's structure and ground state.", "The ground state's band edges weren't searched for again with spin–orbit coupling, so its gap with that may be too wide. The ground state's two gaps alone don't show whether spin–orbit coupling has inverted the bands.", "With spin–orbit coupling a gap in r²SCAN+U is usually too narrow, unless the bands are inverted, so it needn't be nearer the real one than the gap without.", "r²SCAN+U can choose the wrong magnetic order, or give one to a crystal that really has none."], "caution": "Some of these results are doubtful; see the notes after them.", "structure": {"cell": {"a": 7.673, "b": 9.858, "c": 7.77, "beta": 113.19}, "sites": [["Ag", "4e", 0, 0.0061, 0.25], ["Pb", "4e", 0, 0.4565, 0.25], ["Pu", "4c", 0.25, 0.25, 0], ["O", "4e", 0, 0.6958, 0.25], ["O", "8f", 0.0981, 0.199, 0.1178], ["O", "8f", 0.218, 0.4516, 0.0665]], "relaxed_in": "r²SCAN+U (U = 1 eV on Pu)", "starting_structure": "a calculated one from the Alexandria database"}, "values": {"sites": {"Ag": {"Vzz_1e21_V_per_m2": -12.3, "asymmetry": 0.45}, "Pb": {"Vzz_1e21_V_per_m2": 14.3, "asymmetry": 0.91}, "Pu": {"Vzz_1e21_V_per_m2": null}, "O1": {"Vzz_1e21_V_per_m2": -5.81, "asymmetry": 0.06, "Vzz_axis": "at 89° to its shortest bond (to Pu)", "isotope": "17O", "quadrupole_coupling_size_MHz": 3.6, "highest_NQR_line_MHz": 1.08}, "O2": {"Vzz_1e21_V_per_m2": 5.38, "asymmetry": 0.17, "Vzz_axis": "towards a neighbouring Pu", "isotope": "17O", "quadrupole_coupling_size_MHz": 3.33, "highest_NQR_line_MHz": 0.992}, "O3": {"Vzz_1e21_V_per_m2": -3.92, "asymmetry": 0.37, "Vzz_axis": "at 89° to its shortest bond (to Pu)", "isotope": "17O", "quadrupole_coupling_size_MHz": 2.43, "highest_NQR_line_MHz": 0.71}}}, "ground_state": {"method": "r²SCAN+U", "program": "dft", "energy_above_hull_meV_per_atom": 163, "magnetic_order": "antiferromagnetic"}, "notes_on_the_results": {"notes": ["In 10²¹ V/m², Vzz comes out as +107 (asymmetry 0.73) at Pu. That isn't given as a value, since the f shell may be partly filled, and this calculation can't be relied on for which of its orbitals are filled.", "By Löwdin's projections, O1's p orbital along the axis of Vzz holds 1.70 electrons, and the two across it 1.54 each on average; O2's p orbital along the axis of Vzz holds 1.44 electrons, and the two across it 1.56 each on average; O3's p orbital along the axis of Vzz holds 1.67 electrons, and the two across it 1.58 each on average. These counts move charge from anions to cations, so they compare only between sites with like neighbours, and to about 0.03 electron. In our tests an imbalance of under 0.2 electron followed the gradient poorly.", "Where the asymmetry is near 1, Vzz's sign and axis say little.", "The remaining notes are on the crystal's structure and ground state.", "The ground state's moments on plutonium are the spins alone, without the orbital moments that spin–orbit coupling brings. The real moments on plutonium, and their order, may be quite different, or they may vanish.", "The electrons with a U may settle in several states, and this is the lowest that a search found in this cell."]}, "run_times": {"this_property": ["r²SCAN+U single point with electric field gradients (32 atoms, 72 k-points, spin-polarised): 42 s on 16 vCPUs (AMD EPYC).", "r²SCAN+U single point (32 atoms, 72 k-points, spin-polarised): 1.7 min on 16 vCPUs (Intel Xeon).", "Together these used 38 vCPU-minutes."]}}